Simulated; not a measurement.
{"formula": "CuGaSeS", "space_group": "I2_12_12_1", "property": "Pockels effect", "method": {"name": "r²SCAN perturbation theory for χ⁽²⁾, the Raman tensors, the Born charges and the vibrations at Γ, in a clamped cell at 0 K and at low optical frequency", "program": "The DFT code, with our own scripts for combining those by Veithen, Gonze and Ghosez's formula", "known_error": "In our tests on three crystals whose gaps in r²SCAN are under 1.5 eV, CdSe's r was 0.9 times the measured one, GaAs's 1.4 times, and CuCl's had the wrong sign."}, "notes": ["r is in Voigt's notation, with x, y and z along a, b and c. Symmetry gives the entries that aren't listed, and all change sign in the inverted crystal.", "Each largest value is over all polarisations of the light and directions of the field. The field's sense, which isn't given, is the one that makes r positive, and its parts' signs follow that.", "A field E changes the refractive index n by −n³rE/2.", "Copper's filled 3d levels lie too high in r²SCAN, which often makes the gap far too narrow, so the electrons' response may be several times too large.", "The remaining notes are on the crystal's structure and ground state.", "r²SCAN puts Cu's and Ag's filled d levels too high, so such a compound's gap is typically 0.6 to 1.1 eV too narrow, and can close."], "structure": {"cell": {"a": 5.437, "b": 5.477, "c": 10.821}, "sites": [["Cu", "4c", 0, 0.25, 0.1101], ["Ga", "4c", 0, 0.25, 0.6216], ["Se", "4a", 0.7593, 0, 0.25], ["S", "4b", 0.25, 0.9949, 0]], "relaxed_in": "r²SCAN", "starting_structure": "a calculated one from the Materials Project"}, "values": {"largest_r_pm_per_V": 2.94, "largest_n3r_pm_per_V": 71.0, "largest_n3r_over_the_permittivity_along_the_field_pm_per_V": 6.63, "of_the_largest_r": {"light_polarised": "at θ = 53° from z and φ = 47° from x", "field": "at θ = 59° from z and φ = 41° from x", "electrons_part_pm_per_V": 2.14, "ions_part_pm_per_V": 0.8, "clamped_permittivity_along_the_field": 10.7, "vibrations_that_give_most": [{"frequency_cm-1": 187, "part_pm_per_V": 0.26, "kinetic_energy": "73% on Se and 24% on Cu"}, {"frequency_cm-1": 185, "part_pm_per_V": 0.24, "kinetic_energy": "64% on Se and 32% on Cu"}, {"frequency_cm-1": 251, "part_pm_per_V": 0.19, "kinetic_energy": "63% on Ga and 33% on Se"}]}, "r_pm_per_V": {"r41": -2.68, "r52": -2.54, "r63": -2.41}, "electrons_parts_pm_per_V": {"r41": -1.87, "r52": -1.86, "r63": -1.86}, "ions_parts_pm_per_V": {"r41": -0.81, "r52": -0.68, "r63": -0.55}, "refractive_indices_for_light_polarised": {"along a": 2.894, "along b": 2.885, "along c": 2.89}}, "ground_state": {"method": "r²SCAN", "program": "dft", "energy_above_hull_meV_per_atom": 8, "magnetic_order": "none"}, "notes_on_the_results": {"notes": ["The electrons' response keeps r²SCAN's own gap, which is about 0.9 eV on its k-mesh, though a mesh can miss the band edges. The cell is clamped, as above its acoustic resonances, so the part that a piezoelectric strain adds is left out.", "The product n³r is largest for about the same light and field as r.", "The ratio of n³r to the clamped permittivity along the field is largest for about the same light and field as r."]}, "run_times": {"this_property": ["r²SCAN DFPT Raman tensors and χ⁽²⁾ with their ground state (8 atoms, 5×5×5 k-mesh, 11×11×11 k-mesh for the density and further k-points of its own for the field's response): 12 min on 16 vCPUs (AMD EPYC).", "r²SCAN DFPT Γ-point phonons, permittivity and Born charges with their ground state (8 atoms, 128 k-points, 10×10×10 k-mesh for the density and further k-points of its own for the field's response): 81 s on 16 vCPUs (AMD EPYC).", "Together these used 3.7 vCPU-hours."]}}